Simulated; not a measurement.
{"subject": "Diffusion of one Re adatom on Rh(111)", "series": ["Adatoms on Rh(111), in which the adatom changes", "Re adatoms on metals' close-packed faces, in which the substrate's metal changes"], "substrate": "The cell has Rh₆₄ and one adatom, in 10.69 × 10.69 Å at 60°, and is 22.1 Å high. It was cut from the fcc crystal (a = 3.780 Å in PBEsol), with close-packed rows along x, and its lowest 32 atoms are held. The clean slab was relaxed in each semilocal method, also from one random shake, which found nothing lower by over 0.02 eV. No other reconstruction was tried, whatever the real face does.", "method": {"PBEsol": "Plane-wave PAW in the DFT code, with a cutoff of 420 eV (the middle of a smooth one), 3 × 3 k-points centred on Γ, Gaussian smearing of 0.15 eV extrapolated to zero, and a dipole correction. Spin is collinear, with a free moment. Each site and saddle is converged to 0.03 eV/Å on DFT's own forces, and each saddle's DFT curvature along its path is negative or nearly zero, unless a doubt says otherwise. Forces had an SCF tolerance of 1e-6 eV an atom, which is looser than the default. Each energy had the default, and the program's search for lower electronic states. In a magnetic slab that search keeps the order of the slab's moments.", "r²SCAN+rVV10": "Converged in the same way at its own lattice constant (+0.2%), with a cutoff of 450 eV. Its points began at PBEsol's, and it had no search of its own for other sites or paths.", "RPBE": "Converged in the same way at its own lattice constant (+1.9%), with a cutoff of 420 eV. Its points began at PBEsol's, and it had no search of its own for other sites or paths.", "search": "The learned potential PET-MAD-S v1.6.0 and then PET-OMAD-S v1.0.0, corrected to this case's 15 PBEsol points, proposed the structures. From 6 unlike places it found 2 sites and traced 2 paths between sites, and 4 exchanges with one surface atom, of which DFT followed the lowest if it came within about 0.6 eV of the hops. Every energy here is DFT's, but which sites a saddle joins, and the stability of each point in other directions, rest on that corrected potential. An exchange that DFT didn't follow can still end far below the adatom's lowest site.", "left_out": "The energies have no zero-point or thermal part, and no spin–orbit coupling. The cell is neutral, and the surface has no defects but those named."}, "known_errors": ["Against 87 measured barriers on flat faces, mostly of metals, r²SCAN+rVV10's median error is 26% (0.08 eV), more often too high than too low, which misses our mark of 20%. Between cases that share an adatom or a substrate and differ by over 0.1 eV, it has the right order in 169 of 186 pairs, with a mean error of 47% of the mean difference. The measurements have errors too, and those of different laboratories sometimes differ severalfold. On the 67 that all three have, the median errors are 25% in r²SCAN+rVV10, 26% in PBEsol and 19% in RPBE.", "Against 26 measured adsorption energies of metal atoms, nearly all on metals, r²SCAN+rVV10's median error is 26% (0.53 eV; always guessing the measured median gives 15%), and it binds too strongly in 21. That misses our mark of 10%.", "A harder search from other starts, begun on another potential, was made for 24 random cases of this sort. It changed none of 31 barriers by over 0.03 eV, and 2 more had a value in only one of the searches. Rearranged structures are only met by chance, and it met one over 0.1 eV below the usual search's lowest in 1 of those cases. In one its lowest site was 1.6 eV (20%) higher.", "In 15 random cases on flat metals, two more layers with a finer k-mesh and more vacuum changed barriers by a mean of 0.01 eV (2% of their mean size) and at most 0.03 eV, and adsorption energies by a mean of 0.04 eV (1% or less of their mean size) and at most 0.14 eV. In 1 case the larger cell gave no barrier. In one more the two cells' lowest sites were unlike structures, 2.8 eV apart.", "In 11 random cases on flat metals, a wider cell changed barriers by a mean of 0.01 eV (3% of their mean size) and at most 0.07 eV, and adsorption energies by a mean of 0.04 eV (1% of their mean size) and at most 0.11 eV. In one more the two cells' lowest sites were unlike structures, 1.1 eV apart."], "meanings": "An adsorption energy is from the clean slab and the free atom, and is negative where the atom binds. A barrier for hopping is the highest saddle on the lowest route that was found from the adatom's lowest site to a copy of it, less that site's energy. A structure counts as rearranged, and not as a site, if an atom of the slab has left its place, or if the adatom lies over 2 Å below where it would touch the slab from above (by covalent radii).", "doubts": ["Some of these results are doubtful; see the notes after them."], "energies_eV": {"barrier for hopping, in the easiest direction": {"PBEsol": 0.481, "r²SCAN+rVV10": 0.468, "RPBE": 0.445}, "adsorption energy": {"PBEsol": -6.087, "r²SCAN+rVV10": -5.197, "RPBE": -4.596}}, "agreement_between_methods": ["The barrier for hopping spans 0.036 eV among these 3 methods, or 8% of their mean size.", "The adsorption energy spans 1.491 eV among these 3 methods, or 28% of their mean size.", "They agree on the sign of each energy that more than one of them gives."], "rates_per_second": {"about": "At 25, 100, 250 and 400 °C, for crossing one copy of that saddle from the site that its barrier counts from, by transition-state theory with no tunnelling or recrossing. Every method takes PBEsol's prefactors, which treat the adatom alone, on a held slab, as a quantum harmonic oscillator. The prefactors haven't been checked against measurements, and an error of 0.1 eV in a barrier changes a rate 49-fold at 25 °C and 5.6-fold at 400 °C.", "hopping, in the easiest direction": {"prefactor": "3.2e12, 3.1e12, 3.1e12, 3.1e12 (from vibrations of 3.6, 3.6 and 5.5 THz at the site, and 4.2 and 5.4 THz across the saddle)", "PBEsol": "2.3e4, 1.0e6, 7.3e7, 7.8e8", "r²SCAN+rVV10": "3.9e4, 1.5e6, 9.7e7, 9.8e8", "RPBE": "9.5e4, 3.1e6, 1.6e8, 1.5e9", "fastest_over_slowest": "4.1, 3.1, 2.2, 1.9"}}, "routes_in_PBEsol": {"barrier for hopping, in the easiest direction": "Routes of this height span the whole plane. On the corrected potential one of them has 2 moves, of 1.5 and 1.5 Å, and advances by (1.3, 2.3) Å."}, "sites_and_saddles_in_PBEsol": {"lowest site": {"place": "an hcp hollow (above an atom of the second layer)", "nearest_neighbours_A": "3 Rh at 2.28", "height_over_the_clean_slab's_outermost_atom_A": 1.62, "most_displaced_atom_of_the_slab": "Rh, by 0.19 Å", "adatom's_Bader_charge_e": 0.41, "adatom's_Hirshfeld_moment_muB": 0.0, "change_in_the_work_function_eV": -0.61, "atoms_around_the_adatom_A": "Re 0.00 0.00 0.00; Rh 1.47 0.85 -1.52; Rh -1.47 0.85 -1.52; Rh 0.00 -1.70 -1.52; Rh 0.00 3.12 -1.61; Rh 2.70 -1.56 -1.61; Rh -2.70 -1.56 -1.61; Rh 0.00 0.00 -3.74"}, "saddle of the hop": {"energy_over_the_lowest_site_eV": 0.481, "place": "a bridge", "nearest_neighbours_A": "2 Rh at 2.24, 1 Rh at 2.59", "height_over_the_clean_slab's_outermost_atom_A": 1.62, "most_displaced_atom_of_the_slab": "Rh, by 0.24 Å", "adatom's_Bader_charge_e": 0.38, "adatom's_Hirshfeld_moment_muB": 0.0, "change_in_the_work_function_eV": -0.56, "adatom's_rough_share_of_the_motion_along_the_path": 0.82, "atoms_around_the_adatom_A": "Re 0.00 0.00 0.00; Rh 1.57 -0.03 -1.60; Rh -1.57 -0.03 -1.60; Rh 0.00 2.18 -1.39; Rh 0.00 -2.30 -1.48; Rh 0.00 -0.82 -3.74; Rh 2.73 2.30 -1.61; Rh -2.73 2.30 -1.61; Rh 2.71 -2.40 -1.62; Rh -2.71 -2.40 -1.62"}, "other site 1": {"energy_over_the_lowest_site_eV": 0.146, "place": "an fcc hollow (above no atom of the second layer)", "nearest_neighbours_A": "1 Rh at 2.27, 2 Rh at 2.28", "height_over_the_clean_slab's_outermost_atom_A": 1.66, "most_displaced_atom_of_the_slab": "Rh, by 0.21 Å", "adatom's_Bader_charge_e": 0.41, "adatom's_Hirshfeld_moment_muB": 0.0, "change_in_the_work_function_eV": -0.59, "atoms_around_the_adatom_A": "Re 0.00 0.00 0.00; Rh 0.00 1.70 -1.51; Rh 1.47 -0.85 -1.51; Rh -1.47 -0.85 -1.51; Rh 2.71 1.57 -1.64; Rh -2.71 1.57 -1.64; Rh 0.00 -3.13 -1.64; Rh -1.33 0.77 -3.78; Rh 0.00 -1.53 -3.78; Rh 1.33 0.77 -3.78"}}, "clean_surface": {"work_function_eV": {"PBEsol": 5.29, "r²SCAN+rVV10": 5.21, "RPBE": 4.95}, "top_layer's_d_band_centre_from_the_Fermi_level_eV": {"PBEsol": {"Rh": -1.87}}, "largest_Hirshfeld_moment_of_an_atom_muB": {"PBEsol": 0.0, "r²SCAN+rVV10": 0.5, "RPBE": 0.0}}, "free_atom": {"moment_muB": {"PBEsol": 5.0, "r²SCAN+rVV10": 5.0, "RPBE": 5.0}}, "notes_on_the_results": {"doubts": ["The clean slab is magnetic in r²SCAN+rVV10 (up to 0.50 μB on an atom), but not in PBEsol and RPBE. That magnetism may be an error of the functional, which its values then carry."]}, "run_times": ["r²SCAN+rVV10 relaxation of a bulk metal in the DFT code (1 atoms): 9 s on 8 vCPUs (AMD EPYC).", "r²SCAN+rVV10 relaxation of a clean slab (64 atoms): 1,197 s on 16 vCPUs (AMD EPYC).", "PBEsol relaxation of a bulk metal in the DFT code (1 atoms): 8 s on 8 vCPUs (AMD EPYC).", "PBEsol relaxation of a clean slab, 2 runs (64 atoms): 31 to 162 s each on 16 vCPUs (AMD EPYC).", "search for sites and paths on the learned potential PET-MAD-S v1.6.0 (65 atoms): 171 s on 8 vCPUs (AMD EPYC).", "PBEsol single points that steer the search in the DFT code, 4 runs (65 atoms): 13 to 16 s each on one H100.", "search for sites and paths on the learned potential PET-OMAD-S v1.0.0, corrected to the DFT points so far, 2 runs (65 atoms): 84 to 111 s each on 8 vCPUs (Intel Xeon).", "PBEsol points that settle a minimum, and its search for lower states, in the DFT code, 2 runs (65 atoms): 32 to 34 s each on one H100.", "PBEsol points that settle a saddle, and its search for lower states, in the DFT code (65 atoms): 75 s on one H100.", "PBEsol single point of a clean slab, with the search for lower states, in the DFT code (64 atoms): 168 s on 16 vCPUs (AMD EPYC).", "PBEsol states of a free atom in the DFT code (1 atoms): 11 s on 8 vCPUs (AMD EPYC).", "PBEsol single points for the adatom's vibrations in the DFT code, 2 runs (65 atoms): 18 to 19 s each on one H100.", "r²SCAN+rVV10 single point of a clean slab, with the search for lower states, in the DFT code (64 atoms): 282 s on 16 vCPUs (AMD EPYC).", "r²SCAN+rVV10 states of a free atom in the DFT code (1 atoms): 34 s on 8 vCPUs (AMD EPYC).", "r²SCAN+rVV10 points that settle a minimum, and its search for lower states, in the DFT code, 2 runs (65 atoms): 40 to 57 s each on one H100.", "r²SCAN+rVV10 points that settle a saddle, and its search for lower states, in the DFT code (65 atoms): 49 s on one H100.", "RPBE relaxation of a bulk metal in the DFT code (1 atoms): 8 s on 8 vCPUs (AMD EPYC).", "RPBE relaxation of a clean slab, 2 runs (64 atoms): 42 to 255 s each on 16 vCPUs (AMD EPYC).", "RPBE single point of a clean slab, with the search for lower states, in the DFT code (64 atoms): 211 s on 16 vCPUs (AMD EPYC).", "RPBE states of a free atom in the DFT code (1 atoms): 10 s on 8 vCPUs (AMD EPYC).", "RPBE points that settle a minimum, and its search for lower states, in the DFT code, 2 runs (65 atoms): 31 to 32 s each on one H100.", "RPBE points that settle a saddle, and its search for lower states, in the DFT code (65 atoms): 42 s on one H100."]}